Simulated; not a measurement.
{"formula": "LiVFeSi", "space_group": "F-43m", "property": "Mössbauer parameters", "of": {"nucleus": "57Fe"}, "method": {"name": "r²SCAN", "program": "dft", "known_error": "In our tests its isomer shifts missed 37 measured ones by 0.07 mm/s on average, and its splittings were typically a quarter off, but far more in FeSi, FeP and FeSe and where d orbitals are nearly degenerate."}, "notes": ["The parameters are for atoms at rest. Velocities are for the γ ray of 14.41 keV.", "The isomer shift is against α-iron, at room temperature, from the density at the nucleus by a straight line that is fitted to the measured shifts of 37 sites.", "The remaining notes are on the crystal's structure and ground state.", "r²SCAN puts the magnetic metals Cr, Fe and Co too low in energy beside many of their compounds, so one that has been made can seem unstable, most of all where that element is among its competing phases.", "In an intermetallic compound, boride, carbide or silicide of a transition metal, the gap in r²SCAN can be too wide as well as too narrow."], "structure": {"cell": {"a": 5.582}, "sites": [["Li", "4a", 0, 0, 0], ["V", "4c", 0.25, 0.25, 0.25], ["Fe", "4b", 0.5, 0.5, 0.5], ["Si", "4d", 0.75, 0.75, 0.75]], "relaxed_in": "r²SCAN", "starting_structure": "a calculated one from the Open Quantum Materials Database"}, "values": {"sites": {"Fe": {"isomer_shift_mm_per_s": -0.17, "quadrupole_splitting_mm_per_s": 0}}}, "ground_state": {"method": "r²SCAN", "program": "dft", "energy_above_hull_meV_per_atom": 47, "magnetic_order": "none"}, "notes_on_the_results": {"notes": ["By Löwdin's projections, Fe's d orbitals hold 7.09 electrons. These counts move charge from anions to cations, so they compare only between sites with like neighbours, and to about 0.03 electron."]}, "run_times": {"this_property": ["r²SCAN single point with electric field gradients (4 atoms, 1,024 k-points): 8 s on 4 vCPUs (Intel Xeon).", "r²SCAN single point (4 atoms, 1,024 k-points): 8 s on 4 vCPUs (Intel Xeon).", "Together these used 64 vCPU-seconds."]}}